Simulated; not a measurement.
{"formula": "CaYAuS3", "space_group": "Cmcm", "property": "relaxed structure and formation energy", "method": {"name": "r²SCAN", "program": "dft", "known_error": "On compounds other than oxides and halides in our tests, it missed measured formation enthalpies by 0.06 eV per atom and volumes by 1.6% on average. Its competing phases and elements may have used any of our builds. Put on one zero, their energies agreed within 0.13 meV per atom in nine of ten, but about one magnetic run in fifty ended in another state."}, "notes": ["A learned potential took the relaxation's first steps, and DFT finished it. No distortion of lower symmetry was looked for, except any that an order of spins or orbitals brings, so the crystal may be unstable against one.", "The values with spin–orbit coupling rest on a further run, with no atom moved. All the others leave it out.", "The hull is built from a list of measured and predicted phases of these elements, in the same method. Most of those were relaxed by a learned potential and then loosely by DFT, which in a few left the potential's cell as it was.", "In our tests the cohesive energies of 22 transition metals missed by 0.4 eV per atom on average, and a compound carries its elements' errors in proportion.", "A label such as S1 counts that element's sites, in the structure's order.", "Our list of phases has no other structure of this formula, so none was compared.", "The gap in r²SCAN is typically 20 to 30% too narrow, by our tests."], "values": {"formation_energy_eV_per_atom": -1.714, "energy_above_hull_meV_per_atom": 138, "cohesive_energy_eV_per_atom": 4.8, "band_gap_eV": 1.9, "gap_is_direct": true, "least_direct_gap_eV": 1.9, "density_g_per_cm3": 5.36, "volume_Å3_per_atom": 21.78, "magnetic_order": "none", "formation_energy_with_spin_orbit_eV_per_atom": -1.715, "band_gap_with_spin_orbit_eV": 1.86, "least_direct_gap_with_spin_orbit_eV": 1.86, "dimensions_of_bonding": 3, "is_polar": false, "nearest_neighbours_Å": {"Au–S": 2.45, "Y–S": 2.77, "Ca–S": 2.84}, "neighbours": {"Ca": "8 S (2 at 2.84, 4 at 3.04 and 2 at 3.55 Å) and 2 Au at 3.38 Å", "Y": "6 S (4 at 2.77 and 2 at 2.89 Å) and 4 Au at 3.26 Å [YS₆ octahedron, angles 85 to 95°]", "Au": "4 S (2 at 2.45 and 2 at 2.56 Å) and 4 Y at 3.26 Å [AuS₄ tetrahedron, angles 100 to 113°]", "S1": "2 Au at 2.56 Å (100° apart), 2 Ca at 2.84 Å and 2 Y at 2.89 Å", "S2": "1 Au at 2.45 Å, 2 Y at 2.77 Å and 3 Ca (2 at 3.04 and 1 at 3.55 Å)"}, "shortest_distances_of_other_pairs_Å": {"Ca–Ca": 3.91, "Y–Y": 3.91, "Au–Au": 3.91}, "lowest_mixture_of_other_formulas": [{"formula": "CaY2S4", "space_group": "Pnma", "share_of_atoms": 0.583, "formation_energy_eV_per_atom": -2.424, "structure_is_from": "the Materials Project"}, {"formula": "Au2S", "space_group": "Pn-3m", "share_of_atoms": 0.25, "formation_energy_eV_per_atom": -0.112, "structure_is_from": "the Materials Project"}, {"formula": "CaS", "space_group": "Fm-3m", "share_of_atoms": 0.167, "formation_energy_eV_per_atom": -2.461, "structure_is_from": "the Materials Project"}], "energy_above_that_mixture_meV_per_atom": 138}, "structure": {"cell": {"a": 3.908, "b": 12.927, "c": 10.347}, "sites": [["Ca", "4c", 0, 0.2416, 0.25], ["Y", "4a", 0, 0, 0], ["Au", "4c", 0, 0.5287, 0.25], ["S", "4c", 0, 0.9011, 0.25], ["S", "8f", 0, 0.3561, 0.5616]], "relaxed_in": "r²SCAN", "before_relaxation": {"source": "a calculated one from the Open Quantum Materials Database", "space_group": "Cmcm", "cell": {"a": 3.914, "b": 12.937, "c": 10.362}, "sites": [["Ca", "4c", 0, 0.2423, 0.25], ["Y", "4a", 0, 0, 0], ["Au", "4c", 0, 0.5306, 0.25], ["S", "4c", 0, 0.9012, 0.25], ["S", "8f", 0, 0.3546, 0.5598]]}}, "notes_on_the_results": {"notes": ["Through its 8 S, Ca shares faces with 2 Ca, edges with 4 Ca, 6 Y and 3 Au, and corners with 4 Y and 4 Au. Through its 6 S, Y shares edges with 6 Ca, 2 Y and 4 Au, and corners with 4 Ca and 2 Y (Y–S–Y 127°). Through its 4 S, Au shares edges with 3 Ca and 4 Y, and corners with 4 Ca and 2 Au (Au–S–Au 100°).", "The formation energy is relative to fcc Ca, hcp Y (ferromagnetic in r²SCAN, unlike the real metal; the moments lower that metal by about 40 meV per Y atom), fcc Au and orthorhombic S₈.", "No moments survive from a start with parallel spins.", "The band gap is direct, at Γ."]}, "run_times": {"relaxation_and_ground_state": ["The learned potential PET-MAD, first guess at the structure, which DFT may not use (12 atoms): 11 s on 4 vCPUs (AMD EPYC).", "r²SCAN single point, 3 runs (12 atoms): from 7 s (24 k-points) to 17 s (48 k-points, spin-polarised) on 4 vCPUs (AMD EPYC), summing to 38 s.", "r²SCAN relaxation (12 atoms, 48 k-points, 5 steps): 16 s on 4 vCPUs (AMD EPYC).", "r²SCAN single point with band energies, 2 runs (12 atoms, 48 k-points): 7 s (bands at 4 k-points) and 18 s (bands at 50 k-points) on 4 vCPUs (AMD EPYC).", "r²SCAN+SOC single point with band energies (12 atoms, 24 k-points, bands at 8 k-points): 13 s on 16 vCPUs (AMD EPYC).", "Together these used 9.5 vCPU-minutes."]}}